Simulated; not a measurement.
{"formula": "RhPt14Sb", "space_group": "Cmmm", "property": "optical response and colour of a metal", "method": {"name": "r²SCAN", "program": "dft", "known_error": "In our tests on 21 metals, its reflectance near 633 nm missed the measured one by 4 percentage points in the median, but by 19 to 28 in copper, TiN and AuAl₂, and in an earlier test by 38 in VN."}, "notes": ["The spectrum is that of independent particles, without local fields or spin–orbit coupling. The free electrons' damping isn't calculated, but taken as 0.1 eV. The transitions between bands are smeared by 0.1 eV, and their lifetimes, which would smooth peaks and dips, are left out.", "A reflectance is a flat surface's at normal incidence, and the colour is that of its mirror reflection in daylight. They and ε are means over polarisations. The film is free-standing and has that mean ε, and the sunlight is AM1.5G. The sphere is far smaller than the wavelength, and a value for a range is a mean over photon energy.", "The lowest plasmon is taken as the first energy at which ε₁ rises through zero with an ε₂ under 2, or under 5 if that zero is sharp. The strongest peak of energy loss can lie far higher. Over 8 eV ε₁ often grazes zero, so the plasmon can be many eV wide, and another zero could have counted. Its energy hasn't been tested against measurement."], "caution": "The crystal's structure or ground state is in some doubt; see the notes after the results.", "structure": {"cell": {"a": 5.434, "b": 9.614, "c": 9.613}, "sites": [["Rh", "2a", 0, 0, 0], ["Pt", "2c", 0.5, 0, 0.5], ["Pt", "2d", 0, 0, 0.5], ["Pt", "4e", 0.25, 0.25, 0], ["Pt", "4f", 0.25, 0.25, 0.5], ["Pt", "8n", 0, 0.2478, 0.2514], ["Pt", "8o", 0.2492, 0, 0.2496], ["Sb", "2b", 0.5, 0, 0]], "relaxed_in": "r²SCAN", "starting_structure": "a calculated one from the Alexandria database"}, "values": {"unscreened_plasma_energy_of_free_electrons_eV": 6.62, "least_unscreened_plasma_energy_over_polarisations_eV": 5.58, "polarisation_of_plasmon_and_onset": "along b", "lowest_plasmon_eV": 22.39, "interband_onset_eV": null, "reflectance_percent": {"450 nm": 66, "550 nm": 71, "633 nm": 75, "650 nm": 76}, "permittivity_at_633_nm": {"ε1": -20, "ε2": 20}, "interband_ε2": {"0.5 eV": 133, "0.75 eV": 70, "1 eV": 46, "1.25 eV": 34, "1.5 eV": 28, "2 eV": 19, "3 eV": 12, "5 eV": 6.1}, "plasmonic_quality_−ε1/ε2_at_633_nm": 0.98, "colour_CIELAB": {"L*": 88, "a*": 1, "b*": 5, "C*": 5}, "sunlight_absorbed_by_an_opaque_piece_percent": 22, "daylight_through_a_10_nm_film_percent": 20, "width_of_hyperbolic_range_eV": 0.0, "absorption_of_a_small_sphere_in_water_um2_per_um3": {"400 to 700 nm": 13, "700 to 1350 nm": 2.2}, "mean_interband_ε2_from_800_to_2500_nm": 55}, "ground_state": {"method": "r²SCAN", "program": "dft", "energy_above_hull_meV_per_atom": 26, "magnetic_order": "none"}, "notes_on_the_results": {"notes": ["The free electrons' plasma energy is 6.62 eV (7.0 along a, 7.1 along b and 5.6 along c). The plasmon is given for light polarised along b, where the crystal conducts best. That polarisation's ε₁ first rises through zero at 6.64 eV, but with an ε₂ of 4.8 that is too damped to count as a plasmon. With such a loss a zero counts only if its width is under a fifth of its energy, and this one's width is more than that energy. The lowest zero that is sharp, or has little loss, is the plasmon at 22.39 eV.", "For light polarised along b, the ε₂ of the transitions between bands is already over 1 at 0.3 eV, the lowest energy that is looked at, so no onset is given. A clear window, in which it stays under 1 just above the plasmon, is looked for only where the plasmon lies under 5 eV.", "At 633 nm, depending on the polarisation, it reflects 78% along a, 73% along b and 75% along c, a contrast of 5 points.", "The absorption of a small sphere of it in water has no strong, clear peak between 0.5 and 5 eV, but rises to 84 μm² per μm³ by 5 eV. The sphere's plasmon needs ε₁ near −3.5 and a small ε₂.", "From 6.65 eV to 7.38 eV, ε₁ is negative for one polarisation and positive for another, and that is the widest of several such stretches. But to count as hyperbolic it has to be larger in size than ε₂ in both, and no such range is 0.05 eV wide. Within that stretch it comes nearest at 7.04 eV, where ε is 0.26 + 5.1i along a, −0.06 + 4.7i along b and −0.25 + 4.8i along c.", "The remaining notes are on the crystal's structure and ground state.", "The crystal's relaxation moved far from the starting structure.", "The crystal's relaxation began in space group Amm2 with 16 atoms in the primitive cell, and ended within 0.03 Å of the higher symmetry of space group Cmmm."]}, "run_times": {"this_property": ["r²SCAN single point with independent-particle optics (16 atoms, 256 k-points, 297 bands, k·p interpolation between the k-points): 5.7 min on 16 vCPUs (Intel Xeon)."]}}